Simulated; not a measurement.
{"step": "Al(CH3)3I* → Al(CH3)2I* + CH3*", "face": "θ-CuAl₂(001)", "about": "Part of a network of reactions for the thermal atomic layer deposition of CuAl2 on itself. The slab was cut from the crystal at rev-vdW-DF2's lattice (a = 6.044, c = 4.870 Å), and is 7.1 Å thick, with its lowest 55% of atoms held and Al outermost. In rev-vdW-DF2 it had the lowest surface energy of 29 endings of 9 low-index faces that aren't polar, each in its smallest cell, at chemical potentials midway between those of the film's equilibria with its two neighbouring solids. In rev-vdW-DF2's tests of this slab with Cl, CO and an adatom, a finer k-mesh than the energies' moved an energy of adsorption by up to 0.07 eV (5.8%), a wider cell (where the site was the same) by 0.02 eV (1.8%), and more held layers by 0.10 eV (8.0%), where the percentages are of those energies' mean size. The film is taken to be this form of the crystal, though it may grow in another, or be amorphous.", "method": "Plane-wave PAW DFT in our DFT code. rev-vdW-DF2 made the structures and vibrations, from starts that learned potentials proposed, and r²SCAN+rVV10, optB88-vdW and RPBE are single points on those structures. optB88-vdW is close kin to rev-vdW-DF2, so their agreement shows little, and RPBE has no dispersion, so it binds large fragments too weakly. A star marks what is adsorbed. Each fragment is alone in its cell on a clean face, where a film that grows is crowded and rough. Energies are electronic, with no zero-point energy unless they say so. The slab is Al64Cu24, with its lowest 48 atoms held, in a cell of 1.46 nm² by 27.5 Å, with a dipole correction. Its k-mesh is 3×3 for structures and 3×3 for energies, which are extrapolated from a Gaussian smearing of 0.2 eV. Each energy had a search for lower electronic states. rev-vdW-DF2's also tested for a magnet, and the other methods have spin only where it found one. Wavenumbers are with the slab held still, so by the reduced mass the stretch of a bond to one of its atoms is too low, by up to about half where that atom is much the lighter. Reactants and products are each at their lowest found, and apart, from runs that aren't among those timed here. Atoms count as bonded within 1.22 times the sum of their covalent radii plus 0.1 Å, and hollows of different stacking aren't told apart.", "search": "The learned potential PET-MAD began 18 scans and 40 guesses with the bonds half made, and refined the lowest, which it also tried at 24 other places. Another learned potential climbed from 32 copies of the lowest tops. DFT tried 2 of the lowest paths, and a lower one may exist. Moves between sites and conformers are taken to be faster than the step. One calculator jumped between all these structures, which is the likely cause of any warning on its trajectory's energy.", "known_errors": ["Against 15 barriers of small molecules on Ru, Rh, Ir and NiAl, derived from measurements (three are those of functionals that match molecular beams, one of them RPBE), the mean absolute error was 0.41 eV (46% of the mean size) in rev-vdW-DF2, 0.50 (55%) in r²SCAN+rVV10, 0.35 (39%) in optB88-vdW and 0.16 (18%) in RPBE. On average rev-vdW-DF2 put the 7 from the gas 0.56 eV (77%) too low, the 5 splittings on the surface 0.29 eV (31%) too low and the 3 recombinations 0.28 eV (22%) too high. In rev-vdW-DF2, 29 differences between them of over 0.2 eV (0.87 on average) were 58% off, and 86% had the right sign. So rev-vdW-DF2 missed our pass mark (0.2 eV and 25%, with differences under 50% off and 85% right in sign). RPBE met it. Trends between faces are barely tested. No measured case had a halogen, a precursor or a large ligand, or was on Mo or a silicide.", "In all 26 whole reactions that were checked against tabulated enthalpies (of metal halides, carbonyls and RuO₄), all four methods put the way from the gaseous precursor to the film too far uphill, by a mean 1.6 to 1.9 eV a molecule (47% to 57% of the mean size). Their spread doesn't show this error, and how it's shared among the steps is unknown.", "A random 162 steps were searched again on PET-MAD alone, about three times as hard and from another seed. In rev-vdW-DF2 its top was over 0.1 eV lower (about 14% of a typical barrier) in 24, and that much higher in 11. Only 10 of the lower ones were converged saddles that lead to the products, and those were at most 0.5 eV lower.", "As a test of the program alone, VASP made r²SCAN+rVV10 single points on the same structures for 1099 steps of smaller fragments without spin. Its barriers differed from our DFT code's by a mean 0.004 eV (0.6% of their mean size), and by at most 0.03."], "outcome": "The top is a saddle that was converged on DFT's forces, with a negative curvature along its mode. DFT relaxations from its two sides gave the structures before and after it. Those could stop at 0.05 eV/Å, so either may be a shelf and no true minimum.", "top_above_the_reactants_eV": {"rev-vdW-DF2": 0.36, "r²SCAN+rVV10": 0.45, "optB88-vdW": 0.34, "RPBE": 0.39, "range": "0.11 eV, 29% of their mean size (0.11 eV without RPBE)"}, "reaction_energy_eV": {"rev-vdW-DF2": -0.51, "r²SCAN+rVV10": -0.52, "optB88-vdW": -0.5, "RPBE": -0.43, "range": "0.09 eV, 18% of their mean size (0.02 eV without RPBE)", "signs": "agree"}, "rates": {"about": "By transition-state theory, at kT/h over the highest in free energy of the top and the two sides, with no tunnelling, diffusion or count of equivalent paths. Where two fragments meet, a constant is per site, and is to be multiplied by both coverages. The adsorbate's atoms vibrate harmonically on a rigid slab, with imaginary modes and those under 50 cm⁻¹ raised to that, which understates the entropy of what is loosely bound.", "°C": [200, 300, 400], "forward": {"rev-vdW-DF2_zero_point_change_to_the_top_eV": -0.01, "rev-vdW-DF2_prefactor_over_the_top_at_300_°C_per_s": "8.4e+12", "log10_rate_constant_per_s": {"rev-vdW-DF2": [9.1, 9.8, 10.3], "r²SCAN+rVV10": [8.2, 9.1, 9.7], "optB88-vdW": [9.4, 10.0, 10.5], "RPBE": [8.9, 9.6, 10.1], "range": [1.2, 0.9, 0.8], "range_without_RPBE": [1.2, 0.9, 0.8]}}, "backward": {"rev-vdW-DF2_zero_point_change_to_the_top_eV": 0.0, "rev-vdW-DF2_prefactor_over_the_top_at_300_°C_per_s": "2.4e+12", "log10_rate_constant_per_s": {"rev-vdW-DF2": [3.1, 4.7, 5.8], "r²SCAN+rVV10": [2.1, 3.9, 5.1], "optB88-vdW": [3.4, 5.0, 6.1], "RPBE": [3.6, 5.1, 6.2], "range": [1.5, 1.2, 1.1], "range_without_RPBE": [1.3, 1.1, 1.0]}}}, "in_rev-vdW-DF2": {"apart": {"Al(CH3)3I*": "C to 1 Al; I to 1 Al", "Al(CH3)2I*": "Al to 2 Al; I to 1 Al", "CH3*": "C to 1 Al"}, "along_the_path": {"before": {"eV_against_the_top_on_the_structures_mesh": -0.34, "parting_Al1–C2_Å": 2.25, "bonded": "C to 1 Al; I to 1 Al"}, "top": {"eV_against_the_top_on_the_structures_mesh": 0.0, "parting_Al1–C2_Å": 3.51, "bonded": "C to 1 Al; I to 1 Al"}, "after": {"eV_against_the_top_on_the_structures_mesh": -0.55, "parting_Al1–C2_Å": 3.87, "bonded": "Al to 3 Al; C to 1 Al; I to 1 Al"}}, "at_the_top": {"bonds_to_the_slab_Å": {"C2–Al(s)": [2.0], "I14–Al(s)": [3.19]}, "own_bonds_Å": {"Al1–C6": 1.95, "Al1–C10": 1.95, "Al1–I14": 2.58}, "bader_charge_e": -0.8, "bader_charges_e": {"Al1": 2.15, "C2": -0.68, "C6": -0.76, "C10": -0.73, "I14": -0.74}, "work_function_eV": {"clean": 4.06, "with_it": 3.85}, "largest_move_of_a_slab_atom_Å": 0.49, "wavenumbers_cm-1": "45i 13 21 34 47 73 94 99 107 122 126 134 137 159 260 468 568 583 598 602 627 662 700 720 1130 1172 1182 1377 1383 1385 1386 1395 1402 2887 2912 2927 2967 2984 2997 2998 3003 3042", "structure_Å": "Al1 0.00 0.00 3.84; C2 -2.29 -2.24 2.39; H3 -2.87 -1.45 2.90; H4 -1.22 -2.10 2.64; H5 -2.59 -3.21 2.82; C6 1.84 0.46 3.38; H7 2.41 0.56 4.32; H8 2.33 -0.34 2.79; H9 1.93 1.40 2.82; C10 -0.49 -1.24 5.27; H11 -0.15 -0.82 6.23; H12 -1.57 -1.41 5.33; H13 0.01 -2.21 5.14; I14 -1.85 1.65 3.12; Al(s) -2.58 -2.25 0.41; Al(s) -1.57 0.67 0.10"}}, "run_times": ["a search for a fragment's poses with the learned potential PET-MAD (102 atoms): 971 s on 16 vCPUs (AMD EPYC).", "a search for a step's saddles with the learned potential PET-MAD (102 atoms): 1,517 s on 16 vCPUs (AMD EPYC).", "rev-vdW-DF2 search for a saddle and its ends in our DFT code, with the learned potential PET-MAD choosing the steps (102 atoms): 1,284 s on 16 vCPUs (AMD EPYC).", "rev-vdW-DF2 relaxation of a slab in our DFT code (88 atoms): 45 s on 16 vCPUs (AMD EPYC).", "rev-vdW-DF2 single point on a slab in our DFT code, with a search for lower electronic states, 3 runs (88 to 102 atoms): 40 to 353 s each on 16 vCPUs (AMD EPYC).", "r²SCAN+rVV10 single point on a slab in our DFT code, with a search for lower electronic states, 2 runs (88 to 102 atoms): 124 to 184 s each on 16 vCPUs (AMD EPYC).", "optB88-vdW single point on a slab in our DFT code, with a search for lower electronic states, 2 runs (88 to 102 atoms): 56 to 57 s each on 16 vCPUs (AMD EPYC).", "RPBE single point on a slab in our DFT code, with a search for lower electronic states, 2 runs (88 to 102 atoms): 32 to 72 s each on 16 vCPUs (AMD EPYC).", "searches for saddles and their ends with a learned potential, and not DFT (102 atoms): 25 s on one shared H100.", "rev-vdW-DF2 force constants of an adsorbate by finite differences in our DFT code, 3 runs (102 atoms): 726 to 998 s each on 16 vCPUs (AMD EPYC)."]}